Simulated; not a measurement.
{"material": "amorphous Si₇₇Al₁₅Na₈ oxide", "family": "silicate glasses and oxynitrides", "design": {"base": "Si", "second": "Al", "second_percent": 15, "third": "Na", "third_percent": 8, "fourth": null, "fourth_percent": 0, "nitrogen": 0}, "nominal_atomic_percent": {"Al": 5.35, "Na": 2.85, "O": 64.35, "Si": 27.45}, "method": "One cell of this glass, which learned potentials quenched from the melt and DFT then relaxed. One cell's values scatter about the glass's. Springs kept the hot anions from pairing. So fast a quench leaves more disorder than a real glass has, and the composition may really crystallise or unmix. VASP then calculated the cells in r²SCAN+rVV10 at one k-point, without spin. A cell counts as relaxed if no force is over 0.15 eV/Å. A learned potential proposes how the ions follow a strain or a field, and directions in which it slides are pinned. That can leave one cell's modulus a fifth too high. The moduli are Voigt's averages, an upper bound. Neighbours are counted within 1.32 times the cation's usual distance to its three nearest anions, and their means are over the cations. The mean bond length averages each kind of bond's median. The formation energy is from the elements' crystals and molecules, whose runs had their own cutoff and k-meshes, with no correction. The electrons' responses are plain r²SCAN's. The spectrum is of independent electrons on a finer mesh, with the empty bands raised by HSE06's shift. Tauc's line is fitted where α is 30,000 to 200,000 per cm, and no gap is given where it ends well below the cells' lowest transitions. The index is at 633 nm, from ε∞ in a finite field, with that spectrum's dispersion.", "check_against_measurements": {"summary": "Against measurements on dense films and bulk glasses of oxides and oxynitrides, this method's mean error, and its root-mean-square error in a change, were: density 1% low and 5% (45 cases); Young's modulus 18% low and 21% (29 cases); index 1% high and 3% (34 cases); dielectric constant κ 3% low and 37% (76 cases); Tauc gap 13% low and 23% (31 cases, and 1 with no value). Over amorphous materials of all sorts, they were 1% high and 2% for 50 bond lengths, and 1% high and 13% for 53 coordination numbers. No formation energy or thermal conductivity was compared.", "properties": {"density": {"bar": "met", "least_change_taken_as_resolved": "12%"}, "Young's modulus": {"bar": "missed, with an error in a change of 21% (23% among films), against a bar of 11% and 64% for predicting no change", "least_change_taken_as_resolved": "26%"}, "refractive index": {"bar": "missed, with an error in a change of 4.1% among films, against a bar of 3.5% and 19% for predicting no change", "least_change_taken_as_resolved": "7%"}, "dielectric constant κ": {"bar": "missed, with an error in a change of 37% (45% among films), against a bar of 15% and 90% for predicting no change", "least_change_taken_as_resolved": "45%"}, "Tauc gap": {"bar": "missed, with an error in a change of 23%, against a bar of 9% and 39% for predicting no change", "least_change_taken_as_resolved": "26%"}, "mean bond length": {"bar": "missed, with an error in a change of 2.7% among films, against a bar of 2% and 22% for predicting no change", "least_change_taken_as_resolved": "4%"}, "mean coordination number": {"bar": "missed, with an error in a change of 13% (15% among films), against a bar of 10% and 69% for predicting no change", "least_change_taken_as_resolved": "17%"}}}, "atoms_in_the_cell": {"Al": 5, "Na": 3, "O": 63, "Si": 27}, "density_g_per_cm3": 2.314, "youngs_modulus_gpa": 67.999, "mean_coordination": 4.143, "mean_bond_length_angstrom": 1.739, "formation_energy_ev_per_atom": -2.959, "static_dielectric_constant": 4.522, "refractive_index": 1.484, "tauc_gap_ev": 6.847, "bulk_modulus_gpa": 42.953, "shear_modulus_gpa": 27.504, "electronic_dielectric_constant": 2.179, "hse06_gap_between_levels_at_gamma_ev": 5.482, "failures": [], "structure_from_the_learned_potential": {"cubic_cell_side_angstrom": 11.269, "positions_angstrom": {"Al": [[9.604, 8.454, 0.876], [3.747, 6.691, 1.89], [8.976, 11.245, 1.823], [9.741, 3.454, 1.416], [6.603, 11.268, 8.781]], "Na": [[0.326, 0.12, 11.236], [6.452, 9.599, 5.649], [0.579, 5.813, 2.641]], "O": [[5.624, 7.598, 5.3], [9.463, 11.237, 3.513], [8.835, 9.992, 5.95], [7.461, 3.854, 7.532], [11.128, 7.936, 1.673], [1.411, 3.025, 4.088], [3.309, 3.746, 5.818], [3.03, 1.269, 5.266], [4.762, 4.24, 0.951], [1.257, 10.37, 6.722], [5.496, 0.248, 4.977], [9.059, 1.678, 0.885], [1.817, 8.052, 5.653], [0.145, 3.232, 1.808], [8.405, 4.107, 5.158], [5.523, 9.222, 0.871], [10.51, 0.766, 5.765], [9.313, 7.166, 10.998], [9.868, 10.212, 0.739], [7.239, 5.35, 0.52], [0.861, 5.98, 6.612], [4.623, 3.706, 3.54], [8.264, 2.748, 9.772], [2.822, 5.231, 2.274], [5.998, 4.076, 9.836], [9.812, 2.823, 7.16], [1.106, 2.5, 6.613], [8.238, 8.203, 7.914], [6.328, 1.019, 7.462], [3.867, 8.978, 9.953], [1.473, 10.147, 9.345], [6.729, 2.674, 0.619], [7.231, 0.47, 10.296], [10.382, 9.682, 8.128], [10.28, 7.834, 6.282], [7.912, 1.066, 5.368], [1.978, 7.801, 8.339], [10.238, 5.872, 4.538], [0.03, 0.839, 8.28], [3.515, 9.999, 5.457], [9.63, 5.394, 7.035], [3.54, 6.471, 6.76], [7.638, 6.402, 3.952], [7.263, 10.937, 1.871], [2.807, 2.666, 1.882], [5.49, 5.151, 5.746], [3.451, 11.16, 3.107], [6.395, 8.875, 3.397], [2.435, 7.781, 2.234], [4.308, 6.949, 0.258], [6.371, 7.956, 10.059], [1.554, 8.089, 10.942], [5.899, 7.007, 7.742], [1.023, 0.91, 2.491], [1.269, 10.091, 4.076], [9.713, 4.556, 0.114], [6.254, 9.709, 8.171], [8.038, 8.401, 1.614], [5.794, 2.702, 5.569], [5.152, 6.582, 2.905], [9.015, 4.367, 2.701], [8.232, 5.409, 9.415], [1.612, 10.037, 1.389]], "Si": [[10.599, 6.264, 6.097], [9.197, 0.112, 5.065], [2.196, 2.644, 5.445], [6.715, 8.177, 8.508], [3.927, 0.078, 4.652], [8.677, 5.716, 10.967], [6.407, 1.291, 5.883], [7.796, 1.818, 11.025], [2.056, 7.051, 6.898], [1.332, 2.498, 2.547], [9.412, 8.925, 7.072], [1.335, 8.406, 1.267], [10.982, 1.759, 6.951], [8.83, 4.029, 6.701], [2.284, 8.716, 9.659], [6.168, 4.166, 0.212], [0.482, 10.545, 8.114], [1.934, 9.624, 5.468], [5.015, 8.242, 10.946], [3.764, 3.946, 2.179], [4.787, 3.851, 5.133], [6.821, 9.393, 1.874], [5.111, 6.553, 6.417], [8.768, 5.213, 4.01], [6.249, 7.285, 3.79], [7.462, 4.029, 9.125], [1.877, 10.836, 2.764]]}}, "structure_relaxed_by_dft": {"cubic_cell_side_angstrom": 11.224, "positions_angstrom": {"Al": [[9.537, 8.435, 0.87], [3.715, 6.672, 1.951], [8.949, 11.218, 1.805], [9.698, 3.454, 1.371], [6.579, 11.168, 8.737]], "Na": [[0.325, 0.146, 11.179], [6.372, 9.607, 5.717], [0.568, 5.782, 2.663]], "O": [[5.652, 7.597, 5.35], [9.465, 11.155, 3.481], [8.792, 9.969, 5.939], [7.41, 3.828, 7.466], [11.035, 7.89, 1.686], [1.356, 3.028, 4.071], [3.294, 3.769, 5.754], [3.031, 1.286, 5.176], [4.718, 4.224, 0.932], [1.301, 10.335, 6.722], [5.511, 0.276, 4.861], [9.025, 1.688, 0.867], [1.849, 8.018, 5.636], [0.143, 3.234, 1.762], [8.378, 4.078, 5.098], [5.472, 9.222, 0.897], [10.506, 0.749, 5.741], [9.242, 7.169, 10.93], [9.814, 10.183, 0.703], [7.193, 5.334, 0.497], [0.865, 5.94, 6.579], [4.664, 3.648, 3.506], [8.206, 2.736, 9.708], [2.818, 5.198, 2.339], [5.941, 4.06, 9.774], [9.772, 2.806, 7.118], [1.13, 2.488, 6.601], [8.212, 8.169, 7.903], [6.366, 0.902, 7.369], [3.838, 8.915, 9.943], [1.464, 10.097, 9.35], [6.687, 2.661, 0.604], [7.206, 0.448, 10.239], [10.354, 9.643, 8.103], [10.248, 7.813, 6.246], [7.926, 1.104, 5.284], [1.953, 7.754, 8.317], [10.213, 5.848, 4.505], [0.038, 0.841, 8.269], [3.542, 9.983, 5.422], [9.571, 5.378, 6.99], [3.553, 6.44, 6.761], [7.626, 6.413, 3.946], [7.231, 10.941, 1.871], [2.793, 2.642, 1.886], [5.5, 5.142, 5.688], [3.44, 11.09, 3.038], [6.363, 8.891, 3.425], [2.381, 7.739, 2.266], [4.289, 6.915, 0.325], [6.349, 7.896, 10.076], [1.522, 8.006, 10.917], [5.917, 6.885, 7.771], [0.997, 0.904, 2.474], [1.269, 10.053, 4.071], [9.663, 4.544, 0.061], [6.181, 9.607, 8.168], [7.978, 8.397, 1.619], [5.761, 2.69, 5.608], [5.117, 6.59, 2.962], [8.987, 4.391, 2.646], [8.164, 5.407, 9.342], [1.57, 9.981, 1.371]], "Si": [[10.563, 6.24, 6.067], [9.191, 0.109, 5.031], [2.188, 2.651, 5.408], [6.697, 8.091, 8.518], [3.936, 0.092, 4.575], [8.624, 5.709, 10.891], [6.419, 1.282, 5.809], [7.755, 1.803, 10.966], [2.063, 7.006, 6.878], [1.307, 2.492, 2.531], [9.377, 8.893, 7.05], [1.29, 8.351, 1.277], [10.956, 1.752, 6.93], [8.786, 4.003, 6.648], [2.256, 8.653, 9.644], [6.12, 4.151, 0.191], [0.498, 10.505, 8.099], [1.961, 9.591, 5.456], [4.986, 8.206, 10.947], [3.759, 3.915, 2.181], [4.788, 3.836, 5.102], [6.77, 9.401, 1.896], [5.124, 6.51, 6.424], [8.737, 5.209, 3.974], [6.236, 7.299, 3.821], [7.405, 4.017, 9.057], [1.854, 10.784, 2.741]]}}, "run_times": ["melt and quench on the learned potential PET-MAD-S 1.6 (with VASP's single points, to correct its pressure), 6 runs (98 to 99 atoms): 2,858 to 3,470 s each on 4 vCPUs (Intel Xeon).", "r²SCAN+rVV10 relaxation in VASP, 6 runs (98 to 99 atoms): 628 to 3,158 s each on 16 vCPUs (AMD EPYC).", "r²SCAN response to a field in VASP, 4 runs (98 to 99 atoms): 751 to 1,991 s each on 16 vCPUs (AMD EPYC, Intel Xeon).", "r²SCAN response to a field in VASP (again, by damped steps, as the Born charges had missed their sum rule), 3 runs (98 to 99 atoms): 2,230 to 2,301 s each on 16 vCPUs (AMD EPYC).", "r²SCAN+rVV10 force constants in VASP, 4 runs (98 to 99 atoms): 852 to 1,800 s each on 16 vCPUs (AMD EPYC, Intel Xeon).", "r²SCAN+rVV10 elastic constants in VASP, 6 runs (98 to 99 atoms): 1,684 to 2,516 s each on 16 vCPUs (AMD EPYC, Intel Xeon).", "HSE06 levels in VASP, 4 runs (98 to 99 atoms): 118 to 185 s each on 16 vCPUs (AMD EPYC).", "r²SCAN optical spectrum in VASP, 4 runs (98 to 99 atoms): 801 to 1,360 s each on 16 vCPUs (AMD EPYC, Intel Xeon)."]}